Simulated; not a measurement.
{"formula": "Ni8IrS8", "space_group": "Fm-3m", "property": "optical response and colour of a metal", "method": {"name": "r²SCAN", "program": "dft", "known_error": "In our tests on 21 metals, its reflectance near 633 nm missed the measured one by 4 percentage points in the median, but by 19 to 28 in copper, TiN and AuAl₂, and in an earlier test by 38 in VN."}, "notes": ["The spectrum is that of independent particles, without local fields or spin–orbit coupling. The free electrons' damping isn't calculated, but taken as 0.1 eV. The transitions between bands are smeared by 0.1 eV, and their lifetimes, which would smooth peaks and dips, are left out.", "A reflectance is a flat surface's at normal incidence, and the colour is that of its mirror reflection in daylight. They and ε are means over polarisations. The film is free-standing and has that mean ε, and the sunlight is AM1.5G. The sphere is far smaller than the wavelength, and a value for a range is a mean over photon energy.", "These are the figures of the magnetic order that is given, and can change much with that order. The plasma energy and colour can be far off if the moments are false.", "The lowest plasmon is taken as the first energy at which ε₁ rises through zero with an ε₂ under 2, or under 5 if that zero is sharp. The strongest peak of energy loss can lie far higher."], "caution": "The crystal's structure or ground state is in some doubt; see the notes after the results.", "values": {"unscreened_plasma_energy_of_free_electrons_eV": 2.54, "lowest_plasmon_eV": 4.23, "interband_onset_eV": null, "width_of_clear_window_above_plasmon_eV": 0.0, "reflectance_percent": {"450 nm": 41, "550 nm": 55, "633 nm": 56, "650 nm": 55}, "permittivity_at_633_nm": {"ε1": 0.24, "ε2": 23}, "interband_ε2": {"0.5 eV": 78, "0.75 eV": 28, "1 eV": 14, "1.25 eV": 11, "1.5 eV": 17, "2 eV": 22, "3 eV": 9.6, "5 eV": 4.6}, "colour_CIELAB": {"L*": 79, "a*": -5, "b*": 11, "C*": 13}, "sunlight_absorbed_by_an_opaque_piece_percent": 47, "daylight_through_a_10_nm_film_percent": 26, "absorption_of_a_small_sphere_in_water_um2_per_um3": {"400 to 700 nm": 21, "700 to 1350 nm": 7.1}, "mean_interband_ε2_from_800_to_2500_nm": 23}, "structure": {"cell": {"a": 9.971}, "sites": [["Ni", "32f", 0.3731, 0.3731, 0.3731], ["Ir", "4a", 0, 0, 0], ["S", "8c", 0.25, 0.25, 0.25], ["S", "24e", 0.2409, 0, 0]], "relaxed_in": "r²SCAN", "starting_structure": "a guess, made by putting other elements into another crystal's structure, and relaxing or resizing it with learned potentials"}, "ground_state": {"method": "r²SCAN", "program": "dft", "energy_above_hull_meV_per_atom": 0, "magnetic_order": "ferromagnetic", "kind_of_order_is_decided_in_this_method": false}, "notes_on_the_results": {"notes": ["The mean ε₁ first rises through zero at 1.17 eV, but with an ε₂ of 12 that is too damped to count as a plasmon. The lowest zero that is sharp, or has little loss, is the plasmon at 4.23 eV.", "Up to 8 eV, the mean ε₂ of the transitions between bands has local peaks of 23 at 1.9 eV and 6.4 at 6.8 eV. It is already over 1 at 0.3 eV, the lowest energy that is looked at, so no onset is given. It is over 1 at the plasmon, so no clear window, in which it would stay under 1, opens there.", "Between 0.5 and 5 eV, a small sphere of it in water absorbs with its most prominent peak at 4.04 eV, where its cross-section for each volume is 124 μm² per μm³ and ε is −2.2 + 2.8i. The sphere's plasmon needs ε₁ near −3.5 and a small ε₂.", "The remaining notes are on the crystal's structure and ground state.", "The magnetic order is undecided, since the lowest states are too close to rank with confidence. DFT often gives a metal weak moments that the real one lacks, so this one's may not be real."]}, "run_times": {"this_property": ["r²SCAN single point with independent-particle optics (17 atoms, 432 k-points, 229 bands, k·p interpolation between the k-points, spin-polarised): 55 s on 16 vCPUs (AMD EPYC)."]}}